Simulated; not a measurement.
{"formula": "SrNiF6", "space_group": "R-3m", "property": "lattice thermal conductivity", "of": {"temperature_K": 300}, "method": {"name": "harmonic phonons by finite displacements in r²SCAN+U", "program": "Our DFT code for the forces and phonopy 4.13 for the interpolation, with our own scripts for the force constants and sums", "known_error": "In our tests of r²SCAN, 11 of 136 crystals with a measured structure had an imaginary mode, and in 7 crystals whose lowest mode was at 20i to 73i cm⁻¹, VASP's lay within 9 cm⁻¹ of it."}, "notes": ["The remaining notes are on the crystal's structure and ground state.", "In a compound of low-spin Fe, Co or Ni without moments, the gap in r²SCAN+U can be too wide as well as too narrow."], "caution": "Some of these results are doubtful; see the notes after them.", "values": {"conductivity_W_per_m_K": null}, "structure": {"cell": {"a": 7.106, "c": 6.626}, "sites": [["Sr", "3a", 0, 0, 0], ["Ni", "3b", 0, 0, 0.5], ["F", "18h", 0.115, 0.885, 0.6615]], "relaxed_in": "r²SCAN+U (U = 2.4 eV on Ni)", "starting_structure": "a measured one from the Crystallography Open Database"}, "ground_state": {"method": "r²SCAN+U", "program": "our DFT code", "energy_above_hull_meV_per_atom": 0, "magnetic_order": "none"}, "notes_on_the_results": {"notes": ["No conductivity was calculated, since the Boltzmann equation needs every phonon to be real.", "There are imaginary modes at 1 of the 8 wavevectors that were calculated. The lowest calculated mode is 47i cm⁻¹ at Γ. It has 100% of its kinetic energy on F, and moves the atoms mostly perpendicular to c. F moves furthest. So the crystal would distort at 0 K, unless zero-point motion prevents it. Heat can make such a structure stable, which harmonic phonons can't show."]}, "run_times": {"this_property": ["Our DFT code, r²SCAN+U single point (8 atoms, 432 k-points): 13 s on 4 vCPUs (AMD EPYC).", "Our DFT code, r²SCAN+U single point, 50 runs: from 9 s (8 atoms, 432 k-points) to 2.4 min (48 atoms, 72 k-points) on 16 vCPUs, summing to 29 min.", "Our DFT code, r²SCAN+U DFPT permittivity and Born charges with their ground state (8 atoms, 160 k-points, 160-point k-mesh for the field's response in a reduced basis, 768-point k-mesh for the sum of the electric susceptibility): 2.2 min on 4 vCPUs (AMD EPYC).", "phonopy, phonon spectrum and thermal properties from given force constants (8 atoms): 3 s on 4 vCPUs (AMD EPYC).", "phonopy, phonon density of states from given force constants (8 atoms): 2 s on 4 vCPUs (AMD EPYC).", "Together these used 8.0 vCPU-hours."]}}